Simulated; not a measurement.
{"fragment": "Ti(HCl)Cp(NH)Cl2", "formula": "TiC5H7NCl3", "abbreviations": {"Cp": "cyclopentadienyl, C5H5"}, "face": "TiN(100)", "about": "Part of a network of reactions for the thermal atomic layer deposition of TiN on itself. The slab was cut from the crystal at rev-vdW-DF2's lattice (a = 4.230 Å), and is 6.4 Å thick, with its lowest 50% of atoms held and N and Ti outermost. In rev-vdW-DF2 it had the lowest surface energy of 6 endings with the film's own formula, of 6 low-index faces that aren't polar, each in its smallest cell. In rev-vdW-DF2's tests of this slab with Cl, CO and an adatom, a finer k-mesh than the energies' moved an energy of adsorption by up to 0.03 eV (1.4%), a wider cell (where the site was the same) by 0.010 eV (0.5%), and more held layers by 0.12 eV (6.2%), where the percentages are of those energies' mean size. Its low work function can bring the program's warning of density in the vacuum, but 7.5 Å more vacuum moved the energies of NH₃, NH₂ and Br by under 0.001 eV (0.1% of their binding). Vibrations are taken on a rigid slab, so by the reduced mass the stretch of a bond to one of its N, other than H's, can be a quarter or more too low.", "method": "Plane-wave PAW DFT. rev-vdW-DF2 made the structures and vibrations, from starts that learned potentials proposed, and r²SCAN+rVV10, optB88-vdW and RPBE are single points on those structures. optB88-vdW is close kin to rev-vdW-DF2, so their agreement shows little, and RPBE has no dispersion, so it binds large fragments too weakly. A star marks what is adsorbed. Each fragment is alone in its cell on a clean face, where a film that grows is crowded and rough. Energies are electronic, with no zero-point energy unless they say so. The slab is Ti60N60, with its lowest 60 atoms held, in a cell of 1.34 nm² by 25 Å, with a dipole correction. Its k-mesh is 2×2 shifted for structures and 2×2 shifted for energies, which are extrapolated from a Gaussian smearing of 0.2 eV. Each energy had a search for lower electronic states. rev-vdW-DF2's also tested for a magnet, and the other methods have spin only where it found one. Free molecules and solids were relaxed in rev-vdW-DF2 too, in cells and meshes of their own, and each method has one cutoff for them and the slab. Atoms count as bonded within 1.22 times the sum of their covalent radii plus 0.1 Å, and hollows of different stacking aren't told apart. Wavenumbers are with the slab held still, so by the reduced mass the stretch of a bond to one of its atoms is too low, by up to about half where that atom is much the lighter.", "search": "The learned potential PET-MAD relaxed 112 starts, which were made by docking it at random sites. Another learned potential relaxed 144 more starts. DFT relaxed 3 of the proposed structures. Its state came from none of those searches' starts, but from a second search or a saddle's descent.", "known_errors": ["Against 9 binding energies of H, O and small molecules on Ru, Rh and Ir, derived from measurements, the mean absolute error was 0.33 eV (29% of the mean size) in rev-vdW-DF2, 0.49 (43%) in r²SCAN+rVV10, 0.33 (29%) in optB88-vdW and 0.29 (25%) in RPBE. In rev-vdW-DF2, all of them were too strong. RPBE's error is mostly that of NH₃ and two alkanes, which it binds too weakly or not at all. In rev-vdW-DF2, 7 differences between them of over 0.2 eV (0.61 on average) were 25% off, and 100% had the right sign. So rev-vdW-DF2 missed our pass mark (0.2 eV and 25%, with differences under 50% off and 85% right in sign). Trends between faces are barely tested. No measured case had a halogen, a precursor or a large ligand, or was on Mo or a compound.", "In all 26 whole reactions that were checked against tabulated enthalpies (of metal halides, carbonyls and RuO₄), all four methods put the way from the gaseous precursor to the film too far uphill, by a mean 1.6 to 1.9 eV a molecule (47% to 57% of the mean size). Their spread doesn't show this error, and how it's shared among the steps is unknown.", "A random 75 early fragments were searched again, about three times as hard and from another seed. In rev-vdW-DF2 that found a state over 0.1 eV lower (3% of a mean formation energy) in 6 of them, by at most 0.8 eV. The larger ones among them had had about 50 to 65 starts on PET-MAD, where later ones have 112."], "first_starts_that_became_something_else_on_PET-MAD": {"TiCp(NH)Cl2* + HCl*": 45, "TiCp(NH)Cl2* + Cl* + H*": 24, "Ti(NH2)CpCl2* + Cl*": 20, "Ti(NH2)CpCl3*": 12, "others": 10}, "formation_energy_eV": {"reaction": "Ti(solid) + 5 CH4(g) + 3 HCl(g) + NH3(g) → Ti(HCl)Cp(NH)Cl2* + 9.5 H2(g)", "rev-vdW-DF2": -0.61, "r²SCAN+rVV10": -0.67, "optB88-vdW": -1.15, "RPBE": 2.8, "range": "3.95 eV, 302% of their mean size (0.54 eV without RPBE)", "signs": "differ, but only by RPBE's"}, "in_rev-vdW-DF2": {"bonded": "Ti to 1 N and 4 Ti; C to 1 Ti; Cl to 1 Ti (×2); N to 1 Ti", "bonds_to_the_slab_Å": {"Ti1–N(s)": [1.98], "Ti1–Ti(s)": [2.81, 2.96, 3.09, 3.13], "C10–Ti(s)": [2.42], "Cl14–Ti(s)": [2.49], "Cl15–Ti(s)": [2.58], "N16–Ti(s)": [2.02]}, "own_bonds_Å": {"C2–C4": 1.39, "C4–C6": 1.43, "C6–C8": 1.39, "Ti1–C10": 2.54, "C2–C10": 1.47, "C8–C10": 1.47, "Ti1–H11": 2.04, "Cl12–H13": 1.31, "Ti1–Cl14": 2.43, "Ti1–Cl15": 2.51, "Ti1–N16": 1.84}, "bader_charge_e": -1.19, "bader_charges_e": {"Ti1": 1.73, "C2": -0.12, "C4": -0.09, "C6": -0.09, "C8": -0.12, "C10": -0.32, "Cl12": -0.32, "Cl14": -0.67, "Cl15": -0.71, "N16": -1.26}, "work_function_eV": {"clean": 3.18, "with_it": 3.81}, "d_band_centre_of_the_bonded_atoms_when_clean_eV": 0.79, "largest_move_of_a_slab_atom_Å": 0.26, "wavenumbers_cm-1": "46 57 62 76 90 104 118 134 144 165 168 171 203 210 227 237 255 260 279 305 359 427 452 571 599 602 695 711 728 784 806 841 870 906 907 1019 1042 1059 1106 1167 1265 1367 1390 1449 2636 2756 3093 3100 3111 3120 3410", "structure_Å": "Ti1 0.00 0.00 2.06; C2 -3.57 0.67 2.52; H3 -3.79 -0.40 2.65; C4 -4.47 1.72 2.66; H5 -5.55 1.63 2.81; C6 -3.73 2.95 2.63; H7 -4.16 3.95 2.77; C8 -2.38 2.65 2.48; H9 -1.55 3.35 2.58; C10 -2.22 1.20 2.37; H11 -1.52 0.81 3.15; Cl12 -0.05 -0.16 5.09; H13 -0.55 -1.28 4.63; Cl14 1.96 -1.38 2.46; Cl15 -1.34 -2.07 2.56; N16 0.92 1.60 2.11; H17 1.38 2.20 2.80; Ti(s) -1.89 0.95 -0.02; Ti(s) 1.09 1.70 0.10; Ti(s) -1.14 -2.04 -0.02; Ti(s) 1.87 -1.31 -0.02; N(s) -0.01 -0.17 0.09"}, "doubts": ["Some of these results are doubtful; see the notes after them."], "notes_on_the_results": {"doubts": ["In DFT 2 of its 3 starts didn't stay whole, and the lowest of those became TiCp(NH)Cl3* + H*, so this minimum may be a high and short-lived one, whose energy is no guide to how strongly the face binds it."]}, "run_times": ["a search for a fragment's poses with the learned potential PET-MAD (137 atoms): 818 s on 16 vCPUs (Intel Xeon).", "relaxations with a learned potential, and not DFT (137 atoms): 36 s on one shared H100.", "rev-vdW-DF2 relaxation of a slab, 4 runs (120 to 137 atoms): 53 to 1,155 s each on 16 vCPUs (AMD EPYC, Intel Xeon).", "rev-vdW-DF2 single point on a slab, with a search for lower electronic states, 3 runs (120 to 137 atoms): 85 to 949 s each on 16 vCPUs (AMD EPYC, Intel Xeon).", "r²SCAN+rVV10 single point on a slab, with a search for lower electronic states, 2 runs (120 to 137 atoms): 131 to 297 s each on 16 vCPUs (AMD EPYC, Intel Xeon).", "optB88-vdW single point on a slab, with a search for lower electronic states, 2 runs (120 to 137 atoms): 63 to 65 s each on 16 vCPUs (AMD EPYC).", "RPBE single point on a slab, with a search for lower electronic states, 2 runs (120 to 137 atoms): 45 to 89 s each on 16 vCPUs (Intel Xeon).", "rev-vdW-DF2 force constants of an adsorbate by finite differences in the DFT code, 3 runs (137 atoms): 894 to 1,489 s each on 16 vCPUs (AMD EPYC)."]}